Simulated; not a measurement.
{"formula": "CeYbSi2O7", "space_group": "C2", "property": "electric field gradients and quadrupole couplings", "method": {"name": "r²SCAN+U (U = 1 eV on Ce)", "program": "dft", "known_error": "In our tests on 74 crystals, none a known magnet or with a U, 83 quadrupole couplings lay typically 10% from the measured ones, but small ones can be far off, and in four salts with nearly degenerate d orbitals Fe's Mössbauer splittings were mostly 1.6 to 3 times too large."}, "notes": ["The gradients are for atoms at rest. Vzz is the tensor's principal value of largest size. A coupling is the size of eQVzz/h, for the isotope's tabulated quadrupole moment Q (Stone, IAEA, INDC(NDS)-0833, 2021). A site's number counts its element's sites in the structure's order.", "Spin–orbit coupling is left out, which can move the gradients at and beside Ce and Yb. In our tests it moved some heavy elements' by next to nothing, and Bi's in Bi₂Se₃ by over half.", "The gradients are those of the magnetic state, whose order, uneven filling of the orbitals or slight distortion can give a site a gradient or an asymmetry that the structure's symmetry forbids. Where it makes a site's atoms differ, the largest is given. An NQR line leaves out the hyperfine field of that order, which would split it.", "The remaining notes are on the crystal's structure and ground state.", "r²SCAN binds trivalent Yb too weakly, by about 0.6 eV for each Yb atom beyond its usual error, and divalent YbCl₂ by 0.4, in our tests against measurement. It also puts Yb's filled 4f levels too high, which narrows the gap of a compound of divalent Yb or closes it.", "r²SCAN+U can choose the wrong magnetic order, or give one to a crystal that really has none."], "caution": "Some of these results are doubtful; see the notes after them.", "structure": {"cell": {"a": 6.998, "b": 9.099, "c": 4.729, "beta": 101.33}, "sites": [["Ce", "2a", 0, 0, 0], ["Yb", "2a", 0, 0.3909, 0], ["Si", "4c", 0.2148, 0.7026, 0.4156], ["O", "2b", 0, 0.7292, 0.5], ["O", "4c", 0.1262, 0.1987, 0.2845], ["O", "4c", 0.2487, 0.8455, 0.2225], ["O", "4c", 0.22, 0.552, 0.2313]], "relaxed_in": "r²SCAN+U (U = 1 eV on Ce)", "starting_structure": "a calculated one from the Alexandria database"}, "values": {"sites": {"Ce": {"Vzz_1e21_V_per_m2": null}, "Yb": {"Vzz_1e21_V_per_m2": null}, "Si": {"Vzz_1e21_V_per_m2": 2.21, "asymmetry": 0.32}, "O1": {"Vzz_1e21_V_per_m2": 8.89, "asymmetry": 0.18, "Vzz_axis": "towards a neighbouring Si", "isotope": "17O", "quadrupole_coupling_size_MHz": 5.5, "highest_NQR_line_MHz": 1.64}, "O2": {"Vzz_1e21_V_per_m2": 5.22, "asymmetry": 0.54, "Vzz_axis": "towards a neighbouring Si", "isotope": "17O", "quadrupole_coupling_size_MHz": 3.23, "highest_NQR_line_MHz": 0.923}, "O3": {"Vzz_1e21_V_per_m2": 4.93, "asymmetry": 0.2, "Vzz_axis": "towards a neighbouring Si", "isotope": "17O", "quadrupole_coupling_size_MHz": 3.05, "highest_NQR_line_MHz": 0.908}, "O4": {"Vzz_1e21_V_per_m2": 4.85, "asymmetry": 0.43, "Vzz_axis": "towards a neighbouring Si", "isotope": "17O", "quadrupole_coupling_size_MHz": 3.0, "highest_NQR_line_MHz": 0.871}}}, "ground_state": {"method": "r²SCAN+U", "program": "dft", "energy_above_hull_meV_per_atom": 2, "magnetic_order": "antiferromagnetic"}, "notes_on_the_results": {"notes": ["In 10²¹ V/m², Vzz comes out as +21.6 (asymmetry 0.54) at Ce and +11.9 (asymmetry 0.92) at Yb. That isn't given as a value, since the f shell may be partly filled, and this calculation can't be relied on for which of its orbitals are filled.", "By Löwdin's projections, O1's p orbital along the axis of Vzz holds 1.59 electrons, and the two across it 1.81 each on average; O2's p orbital along the axis of Vzz holds 1.61 electrons, and the two across it 1.74 each on average; O3's p orbital along the axis of Vzz holds 1.62 electrons, and the two across it 1.74 each on average. These counts move charge from anions to cations, so they compare only between sites with like neighbours, and to about 0.03 electron. In our tests such counts followed large changes of a gradient, but not always those of about 10%.", "At Si, a coarser mesh of k-points may change the gradient by up to a quarter, or by 0.04 × 10²¹ V/m² where it is small.", "Where the asymmetry is near 1, Vzz's sign and axis say little.", "The remaining notes are on the crystal's structure and ground state.", "The crystal's relaxation moved far from the starting structure.", "The electrons with a U may settle in several states, and this is the lowest that a search found in this cell.", "The ground state's Fermi level lies less than 0.1 eV above a gap of about 0.9 eV, with 2 electrons between them for every 22 atoms, and less than 0.1 eV below a gap of about 1.7 eV, with 2 holes between them for every 22 atoms.", "The crystal comes out as a metal with its U, which suits insulators: a U favours moments, and an order of charges or orbitals that would open a gap can be missed."]}, "run_times": {"this_property": ["r²SCAN+U single point with electric field gradients, with its SCF unconverged, 4 runs (22 atoms, spin-polarised): from 25 min (336 k-points) to 1.7 h (700 k-points) on 16 vCPUs (Intel Xeon), summing to 4.1 h.", "r²SCAN+U single point with electric field gradients, 2 runs (22 atoms, spin-polarised): 34 min (336 k-points) and 45 min (700 k-points) on 32 vCPUs (Intel Xeon).", "r²SCAN+U single point, with its SCF unconverged (22 atoms, 336 k-points, spin-polarised): 34 min on 16 vCPUs (Intel Xeon).", "r²SCAN+U single point (22 atoms, 336 k-points, spin-polarised): 25 min on 32 vCPUs (Intel Xeon).", "Together these used 130 vCPU-hours."]}}